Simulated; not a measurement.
{"formula": "NiTiO3", "space_group": "R-3", "property": "surface energy and band edges", "of": {"face": "(0 1 -1 2)", "termination": "O, with O at 0.11 Å and NiTi at 0.42 Å beneath it as cut"}, "method": {"name": "r²SCAN+U (U = 2.4 eV on Ni and 1.4 eV on Ti) on a slab, with HSE06 for the band edges that are marked so", "program": "dft", "known_error": "Magnets with a gap are untested, and on ten faces of other crystals ionisation energies were on average 0.8 eV too low in r²SCAN and 0.4 eV off in HSE06, and up to 1.7 and 1.1 too low. No slab in those tests had a U."}, "notes": ["The slab was started in the crystal's magnetic order, and no other was tried at the face.", "The band edges are the crystal's own, and leave out the face's states in the gap.", "The moments are sizes, for each element's outermost atoms, however deep those lie. Each is within a sphere whose radius is about 0.4 of its atom's shortest bond, so a change in that bond at the face changes the value by that alone.", "The cut breaks 7.3 Ni–O (2.05 Å) and 7.3 Ti–O (1.87 Å) bonds per nm², for the two new faces together.", "With a U, the d or f electrons at a face may have several states, and no other was sought.", "The slab is bare and stoichiometric. A learned potential (PET-OMat) chose its cut and starting positions, from which r²SCAN+U relaxed it, with its middle held. A reconstruction may have been missed.", "The remaining notes are on the crystal's structure and ground state.", "In our tests on oxides of divalent Mn or Ni, the gap in r²SCAN with a U was mostly too narrow, by up to 1.8 eV.", "r²SCAN+U can choose the wrong magnetic order, or give one to a crystal that really has none."], "structure": {"cell": {"a": 5.042, "c": 13.797}, "sites": [["Ni", "6c", 0, 0, 0.1496], ["Ti", "6c", 0, 0, 0.356], ["O", "18f", 0.0157, 0.7015, 0.2533]], "relaxed_in": "r²SCAN+U (U = 2.4 eV on Ni and 1.4 eV on Ti)", "starting_structure": "a measured one from the Crystallography Open Database", "slab": {"atoms": 100, "thickness_A": 18.4, "surface_cell": {"a": 5.04, "b": 10.89, "gamma": 90.0}}}, "values": {"surface_energy_J_per_m2": 1.35, "ionisation_energy_eV": 6.59, "electron_affinity_eV": 3.32, "ionisation_energy_hse06_eV": 7.26, "electron_affinity_hse06_eV": 2.97, "gap_at_face_eV": 2.99, "filled_surface_states_above_valence_top_eV": 0.28, "tensile_surface_stress_averaged_over_directions_N_per_m": 0.0, "outer_atoms_move_out_from_slab_middle_A": {"O": -0.04}, "moment_within_spheres_of_topmost_atoms_μB": {"Ni": 1.65}, "their_moment_within_spheres_in_the_crystal_μB": {"Ni": 1.69}}, "ground_state": {"method": "r²SCAN+U", "program": "dft", "energy_above_hull_meV_per_atom": 0, "magnetic_order": "antiferromagnetic"}, "run_times": {"this_property": ["The learned potential PET-OMat, first guess at the structure, which DFT may not use (20 atoms): 8 s on 4 vCPUs (Intel Xeon).", "The learned potential PET-OMat, screening and relaxations of candidate slabs, 4 runs: from 58 s (at most 96 atoms, 1 face) to 7.0 min (at most 200 atoms, 8 faces) on 16 vCPUs, summing to 12 min.", "r²SCAN+U relaxation in a fixed cell, 5 runs (spin-polarised, cell with vacuum): from 2.4 min (60 atoms, 16 k-points, 2 steps) to 12 min (100 atoms, 8 k-points, 4 steps) on 16 vCPUs, summing to 35 min.", "r²SCAN+U relaxation in a fixed cell (120 atoms, 8 k-points, spin-polarised, cell with vacuum, 5 steps): 34 min on 32 vCPUs (AMD EPYC).", "r²SCAN+U single point, 8 runs (spin-polarised): from 33 s (40 atoms, 16 k-points, cell with vacuum) to 5.3 min (100 atoms, 8 k-points, cell with vacuum) on 16 vCPUs (AMD EPYC), summing to 16 min.", "r²SCAN+U single point (120 atoms, 8 k-points, spin-polarised, cell with vacuum): 5.1 min on 32 vCPUs (AMD EPYC).", "r²SCAN+U single point, 3 runs (spin-polarised): from 57 s (20 atoms, 48 k-points) to 2.8 min (40 atoms, 9 k-points, cell with vacuum) on 4 vCPUs (Intel Xeon), summing to 5.0 min.", "r²SCAN+U single point with band energies, 2 runs (8 k-points, bands at 22 k-points, spin-polarised, cell with vacuum): 11 min (100 atoms) and 23 min (120 atoms) on 32 vCPUs (Intel Xeon).", "r²SCAN+U single point with band energies (20 atoms, 32 k-points, bands at 1 k-point, spin-polarised): 30 s on 4 vCPUs (Intel Xeon).", "r²SCAN+U single point with band energies (60 atoms, 16 k-points, bands at 14 k-points, spin-polarised, cell with vacuum): 71 s on 16 vCPUs (AMD EPYC).", "HSE06 single point with band energies (20 atoms, 32 k-points, bands at 3 k-points, spin-polarised): 2.6 min on 16 vCPUs (Intel Xeon).", "HSE06 single point (80 atoms, 3 k-points, spin-polarised, cell with vacuum): 17 min on 32 vCPUs (AMD EPYC).", "HSE06 single point, 2 runs (spin-polarised, cell with vacuum): 13 min (40 atoms, 9 k-points) and 37 min (60 atoms, 6 k-points) on 16 vCPUs (AMD EPYC).", "Together these used 79 vCPU-hours.", "These runs were for 3 cuts of its faces together."]}}